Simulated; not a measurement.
{"step": "IrH(PF3)* → Ir(PF3)* + H*", "face": "IrSi(011)", "about": "Part of a network of reactions for the thermal atomic layer deposition of IrSi on itself. The slab was cut from the crystal at rev-vdW-DF2's lattice (a = 5.556, b = 3.295, c = 6.265 Å), and is 7.4 Å thick, with its lowest 50% of atoms held and Si outermost. In rev-vdW-DF2 it had the lowest surface energy, by only 1 to 3%, of 38 endings of 9 low-index faces that aren't polar, each in its smallest cell, at chemical potentials midway between those of the film's equilibria with its two neighbouring solids. In rev-vdW-DF2's tests of this slab with Cl, CO and an adatom, a finer k-mesh than the energies' moved an energy of adsorption by up to 0.03 eV (1.6%), and more held layers by 0.07 eV (4.1%), where the percentages are of those energies' mean size.", "method": "Plane-wave PAW DFT in our DFT code. rev-vdW-DF2 made the structures and vibrations, from starts that learned potentials proposed, and r²SCAN+rVV10, optB88-vdW and RPBE are single points on those structures. optB88-vdW is close kin to rev-vdW-DF2, so their agreement shows little, and RPBE has no dispersion, so it binds large fragments too weakly. A star marks what is adsorbed. Each fragment is alone in its cell on a clean face, where a film that grows is crowded and rough. Energies are electronic, with no zero-point energy unless they say so. The slab is Ir48Si48, with its lowest 48 atoms held, in a cell of 1.57 nm² by 25 Å, with a dipole correction. Its k-mesh is 2×2 shifted for structures and 2×2 shifted for energies, which are extrapolated from a Gaussian smearing of 0.2 eV. Each energy had a search for lower electronic states. rev-vdW-DF2's also tested for a magnet, and the other methods have spin only where it found one. Wavenumbers are with the slab held still, so by the reduced mass the stretch of a bond to one of its atoms is too low, by up to about half where that atom is much the lighter. Reactants and products are each at their lowest found, and apart, from runs that aren't among those timed here. Atoms count as bonded within 1.22 times the sum of their covalent radii plus 0.1 Å, and hollows of different stacking aren't told apart.", "search": "The learned potential PET-MAD began 18 scans and 40 guesses with the bonds half made, and refined the lowest, which it also tried at 24 other places. Another learned potential climbed from 32 copies of the lowest tops. DFT tried 2 of the lowest paths, and a lower one may exist. Moves between sites and conformers are taken to be faster than the step. One calculator jumped between all these structures, which is the likely cause of any warning on its trajectory's energy.", "known_errors": ["Against 15 barriers of small molecules on Ru, Rh, Ir and NiAl, derived from measurements (three are those of functionals that match molecular beams, one of them RPBE), the mean absolute error was 0.41 eV (46% of the mean size) in rev-vdW-DF2, 0.50 (55%) in r²SCAN+rVV10, 0.35 (39%) in optB88-vdW and 0.16 (18%) in RPBE. On average rev-vdW-DF2 put the 7 from the gas 0.56 eV (77%) too low, the 5 splittings on the surface 0.29 eV (31%) too low and the 3 recombinations 0.28 eV (22%) too high. In rev-vdW-DF2, 29 differences between them of over 0.2 eV (0.87 on average) were 58% off, and 86% had the right sign. So rev-vdW-DF2 missed our pass mark (0.2 eV and 25%, with differences under 50% off and 85% right in sign). RPBE met it. Trends between faces are barely tested. No measured case had a halogen, a precursor or a large ligand, or was on Mo or a silicide.", "In all 26 whole reactions that were checked against tabulated enthalpies (of metal halides, carbonyls and RuO₄), all four methods put the way from the gaseous precursor to the film too far uphill, by a mean 1.6 to 1.9 eV a molecule (47% to 57% of the mean size). Their spread doesn't show this error, and how it's shared among the steps is unknown.", "A random 162 steps were searched again on PET-MAD alone, about three times as hard and from another seed. In rev-vdW-DF2 its top was over 0.1 eV lower (about 14% of a typical barrier) in 24, and that much higher in 11. Only 10 of the lower ones were converged saddles that lead to the products, and those were at most 0.5 eV lower.", "As a test of the program alone, VASP made r²SCAN+rVV10 single points on the same structures for 1099 steps of smaller fragments without spin. Its barriers differed from our DFT code's by a mean 0.004 eV (0.6% of their mean size), and by at most 0.03."], "outcome": "The top is a saddle that was converged on DFT's forces, with a negative curvature along its mode. DFT relaxations from its two sides gave the structures before and after it. Those could stop at 0.05 eV/Å, so either may be a shelf and no true minimum.", "top_above_the_reactants_eV": {"rev-vdW-DF2": 0.85, "r²SCAN+rVV10": 0.89, "optB88-vdW": 0.91, "RPBE": 0.81, "range": "0.10 eV, 12% of their mean size (0.06 eV without RPBE)"}, "reaction_energy_eV": {"rev-vdW-DF2": 0.36, "r²SCAN+rVV10": 0.37, "optB88-vdW": 0.38, "RPBE": 0.37, "range": "0.02 eV, 5% of their mean size (0.02 eV without RPBE)", "signs": "agree"}, "rates": {"about": "By transition-state theory, at kT/h over the highest in free energy of the top and the two sides, with no tunnelling, diffusion or count of equivalent paths. Where two fragments meet, a constant is per site, and is to be multiplied by both coverages. The adsorbate's atoms vibrate harmonically on a rigid slab, with imaginary modes and those under 50 cm⁻¹ raised to that, which understates the entropy of what is loosely bound.", "°C": [200, 300, 400], "forward": {"rev-vdW-DF2_zero_point_change_to_the_top_eV": -0.05, "rev-vdW-DF2_prefactor_over_the_top_at_300_°C_per_s": "8.0e+12", "log10_rate_constant_per_s": {"rev-vdW-DF2": [4.3, 5.8, 6.9], "r²SCAN+rVV10": [3.9, 5.5, 6.6], "optB88-vdW": [3.7, 5.3, 6.5], "RPBE": [4.7, 6.2, 7.2], "range": [1.0, 0.9, 0.7], "range_without_RPBE": [0.6, 0.5, 0.4]}}, "backward": {"rev-vdW-DF2_zero_point_change_to_the_top_eV": -0.03, "rev-vdW-DF2_prefactor_over_the_top_at_300_°C_per_s": "6.9e+12", "log10_rate_constant_per_s": {"rev-vdW-DF2": [8.0, 8.9, 9.5], "r²SCAN+rVV10": [7.6, 8.5, 9.2], "optB88-vdW": [7.5, 8.5, 9.2], "RPBE": [8.5, 9.3, 9.9], "range": [1.0, 0.8, 0.7], "range_without_RPBE": [0.5, 0.4, 0.3]}}}, "in_rev-vdW-DF2": {"apart": {"IrH(PF3)*": "Ir to 4 Ir and 2 Si", "Ir(PF3)*": "Ir to 4 Ir and 2 Si", "H*": "H to 1 Ir"}, "along_the_path": {"before": {"eV_against_the_top_on_the_structures_mesh": -0.75, "parting_Ir1–H6_Å": 1.62, "bonded": "Ir to 4 Ir and 2 Si"}, "top": {"eV_against_the_top_on_the_structures_mesh": 0.0, "parting_Ir1–H6_Å": 2.53, "bonded": "Ir to 4 Ir and 2 Si; H to 1 Ir"}, "after": {"eV_against_the_top_on_the_structures_mesh": -0.02, "parting_Ir1–H6_Å": 2.91, "bonded": "Ir to 4 Ir and 2 Si; H to 1 Ir"}}, "at_the_top": {"bonds_to_the_slab_Å": {"Ir1–Si(s)": [2.26, 2.53], "Ir1–Ir(s)": [2.66, 2.78, 2.88, 2.89], "H6–Ir(s)": [1.62]}, "own_bonds_Å": {"Ir1–P3": 2.17, "F2–P3": 1.58, "P3–F4": 1.58, "P3–F5": 1.58}, "bader_charge_e": -0.73, "bader_charges_e": {"Ir1": -0.69, "F2": -0.8, "P3": 2.41, "F4": -0.79, "F5": -0.8, "H6": -0.06}, "work_function_eV": {"clean": 4.95, "with_it": 5.21}, "d_band_centre_of_the_bonded_atoms_when_clean_eV": -2.11, "largest_move_of_a_slab_atom_Å": 0.44, "wavenumbers_cm-1": "185i 19 29 57 104 114 145 211 219 257 347 358 414 505 806 813 829 1985", "structure_Å": "Ir1 0.00 0.00 0.89; F2 1.70 1.70 3.08; P3 0.44 0.77 2.86; F4 0.75 -0.27 4.02; F5 -0.61 1.65 3.66; H6 -0.26 2.51 1.00; Si(s) -0.14 0.10 -1.64; Ir(s) 1.91 1.26 -0.88; Ir(s) -2.41 -0.19 -0.68; Ir(s) -0.41 -2.14 -0.64; Ir(s) -0.72 2.28 -0.53; Si(s) 1.86 -1.14 0.31"}}, "run_times": ["a search for a fragment's poses with the learned potential PET-MAD (102 atoms): 570 s on 16 vCPUs (AMD EPYC).", "a search for a step's saddles with the learned potential PET-MAD (102 atoms): 2,185 s on 16 vCPUs (AMD EPYC).", "rev-vdW-DF2 search for a saddle and its ends in our DFT code, with the learned potential PET-MAD choosing the steps (102 atoms): 947 s on 16 vCPUs (AMD EPYC).", "rev-vdW-DF2 relaxation of a slab in our DFT code (96 atoms): 55 s on 16 vCPUs (AMD EPYC).", "rev-vdW-DF2 single point on a slab in our DFT code, with a search for lower electronic states, 3 runs (96 to 102 atoms): 29 to 471 s each on 16 vCPUs (AMD EPYC, Intel Xeon).", "r²SCAN+rVV10 single point on a slab in our DFT code, with a search for lower electronic states, 2 runs (96 to 102 atoms): 116 to 136 s each on 16 vCPUs (AMD EPYC).", "optB88-vdW single point on a slab in our DFT code, with a search for lower electronic states, 2 runs (96 to 102 atoms): 31 to 36 s each on 16 vCPUs (AMD EPYC).", "RPBE single point on a slab in our DFT code, with a search for lower electronic states, 2 runs (96 to 102 atoms): 21 to 71 s each on 16 vCPUs (AMD EPYC, Intel Xeon).", "searches for saddles and their ends with a learned potential, and not DFT (102 atoms): 24 s on one shared H100.", "rev-vdW-DF2 force constants of an adsorbate by finite differences in our DFT code (102 atoms): 857 s on 16 vCPUs (AMD EPYC)."]}